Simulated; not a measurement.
{"formula": "CaGe2O5", "space_group": "Pbam", "property": "electronic permittivity and Born charges", "method": {"name": "HSE06 perturbation theory, with the ions held, on the structure from r²SCAN", "program": "dft", "known_error": "In our tests of HSE06 on 19 crystals without moments, the electronic permittivity was typically 2% from the measured one, and at worst 35% too low."}, "notes": ["The indices and the reflectance, at normal incidence, hold well below the gap and above the vibrations, and the polarisability is by Clausius and Mossotti's relation. A single permittivity is a mean over directions, and the single index and the reflectance follow from the mean electronic permittivity. The principal indices are listed lowest first, and the birefringence is their spread.", "Tensors have x along a and y in the plane of a and b, and a Born tensor is that of the atom at its site's listed position, with a row for each direction of the field. An element's sites are numbered in the structure's order.", "The structure's stability wasn't tested in HSE06.", "The remaining notes are on the crystal's structure and ground state.", "The measured crystal that matches it was made under high pressure, and may be only metastable at normal pressure.", "The gap in r²SCAN is typically 20 to 30% too narrow, by our tests."], "structure": {"cell": {"a": 7.315, "b": 8.293, "c": 5.722}, "sites": [["Ca", "4g", 0.1352, 0.3337, 0], ["Ge", "4e", 0, 0, 0.2466], ["Ge", "4h", 0.1086, 0.6458, 0.5], ["O", "4f", 0, 0.5, 0.2918], ["O", "4g", 0.1573, 0.0552, 0], ["O", "4h", 0.1567, 0.072, 0.5], ["O", "8i", 0.1057, 0.7926, 0.2602]], "relaxed_in": "r²SCAN", "starting_structure": "a measured one from the Crystallography Open Database"}, "values": {"electronic_permittivity": 3.5, "refractive_index": 1.87, "principal_refractive_indices": [1.815, 1.888, 1.907], "birefringence": 0.093, "reflectance_below_the_gap": 0.092, "electronic_polarisability_Å3_per_formula_unit": 9.41, "electronic_permittivity_tensor": [[3.29, 0, 0], [0, 3.64, 0], [0, 0, 3.56]], "born_charges_e": [{"site": "Ca", "mean": 2.44, "tensor": [[2.47, 0.22, 0], [0, 2.41, 0], [0, 0, 2.46]]}, {"site": "Ge1", "mean": 4.0, "tensor": [[3.4, -0.09, 0], [-0.41, 4.14, 0], [0, 0, 4.47]]}, {"site": "Ge2", "mean": 3.77, "tensor": [[3.53, -0.05, 0], [0.12, 4.25, 0], [0, 0, 3.53]]}, {"site": "O1", "mean": -1.94, "tensor": [[-1.63, -0.35, 0], [-0.3, -2.17, 0], [0, 0, -2.02]]}, {"site": "O2", "mean": -2.02, "tensor": [[-1.76, -0.04, 0], [0.06, -1.94, 0], [0, 0, -2.36]]}, {"site": "O3", "mean": -2.19, "tensor": [[-2.83, -0.66, 0], [-0.51, -1.65, 0], [0, 0, -2.09]]}, {"site": "O4", "mean": -2.04, "tensor": [[-1.59, 0.25, -0.05], [0.27, -2.52, 0.45], [-0.04, 0.51, -2.0]]}]}, "ground_state": {"method": "r²SCAN", "program": "dft", "energy_above_hull_meV_per_atom": 0, "magnetic_order": "none"}, "notes_on_the_results": {"notes": ["The field's k-mesh was a little too coarse. So the response is corrected by two thirds of the change that r²SCAN shows from that mesh to a converged one, since HSE06's electronic permittivity changed by about that share in our tests. Uncorrected, its mean is 3.47."]}, "run_times": {"this_property": ["HSE06 single point (32 atoms, 8 k-points): 33 s on 16 vCPUs (AMD EPYC).", "HSE06 DFPT permittivity and Born charges with their ground state (32 atoms, 8 k-points): 6.8 min on 16 vCPUs (AMD EPYC).", "r²SCAN DFPT permittivity and Born charges with their ground state, 2 runs (32 atoms): 41 s (8 k-points) and 2.7 min (24 k-points, 96-point k-mesh for the field's response in a reduced basis) on 16 vCPUs (AMD EPYC).", "Together these used 2.9 vCPU-hours."]}}